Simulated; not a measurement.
{"formula": "Y7Co3", "space_group": "P2_1", "property": "relaxed structure and formation energy", "method": {"name": "r²SCAN", "program": "dft", "known_error": "On magnetic metals in our tests, it missed measured formation enthalpies by 0.08 eV per atom and volumes by 2% on average. Its competing phases and elements may have used any of our builds. Put on one zero, their energies agreed within 0.13 meV per atom in nine of ten, but about one magnetic run in fifty ended in another state."}, "notes": ["A learned potential took the relaxation's first steps, and DFT finished it. No distortion of lower symmetry was looked for, except any that an order of spins or orbitals brings, so the crystal may be unstable against one.", "The hull is built from a list of measured and predicted phases of these elements, in the same method. Most of those were relaxed by a learned potential and then loosely by DFT, which in a few left the potential's cell as it was.", "In our tests the cohesive energies of 22 transition metals missed by 0.4 eV per atom on average, and a compound carries its elements' errors in proportion.", "The states at the Fermi level are averaged over about 0.1 eV.", "A label such as Y1 counts that element's sites, in the structure's order.", "The formation energy is relative to hcp Y (ferromagnetic in r²SCAN, unlike the real metal; the moments lower that metal by about 40 meV per Y atom) and ferromagnetic fcc Co (lower in r²SCAN than its usual form).", "r²SCAN puts the magnetic metals Cr, Fe and Co too low in energy beside many of their compounds, so one that has been made can seem unstable, most of all where that element is among its competing phases. In our tests, the formation energies of CoSb, Co₂P, Zr₂Co, HfCo₂, FeGe, FeSi and Cr₃Si lay about 0.1 to 0.2 eV per atom above measured ones, but those of Pt's alloys with Cr or Fe (CrPt₃, FePt, FePt₃ and Fe₃Pt) lay about as far below."], "caution": "Some of these results are doubtful; see the notes after them.", "structure": {"cell": {"a": 9.544, "b": 6.297, "c": 9.649, "beta": 119.28}, "sites": [["Y", "2a", 0.0339, 0, 0.0724], ["Y", "2a", 0.0424, 0.931, 0.452], ["Y", "2a", 0.1719, 0.4838, 0.3397], ["Y", "2a", 0.2503, 0.7891, 0.865], ["Y", "2a", 0.3744, 0.2767, 0.753], ["Y", "2a", 0.3776, 0.2993, 0.1233], ["Y", "2a", 0.4111, 0.9614, 0.4433], ["Co", "2a", 0.1148, 0.1946, 0.8288], ["Co", "2a", 0.2835, 0.7054, 0.1639], ["Co", "2a", 0.331, 0.6843, 0.619]], "relaxed_in": "r²SCAN", "before_relaxation": {"source": "a guess, made by putting other elements into another crystal's structure, and relaxing or resizing it with learned potentials", "space_group": "P6_3mc", "cell": {"a": 9.605, "c": 6.115}, "sites": [["Y", "2b", "1/3", "2/3", 0], ["Y", "6c", 0.1271, 0.8729, 0.2316], ["Y", "6c", 0.4587, 0.5413, 0.5441], ["Co", "6c", 0.1863, 0.8137, 0.7762]]}}, "values": {"formation_energy_eV_per_atom": 0.002, "energy_above_hull_meV_per_atom": 72, "cohesive_energy_eV_per_atom": 4.3, "band_gap_eV": 0.0, "states_at_fermi_level_per_eV_per_atom": 0.72, "unenhanced_sommerfeld_coefficient_mJ_per_K2_per_mol_of_atoms": 1.7, "density_g_per_cm3": 5.25, "volume_Å3_per_atom": 25.29, "magnetic_order": "antiferromagnetic", "kind_of_order_is_decided_in_this_method": false, "net_moment_μB_per_formula_unit": 0.0, "dimensions_of_bonding": 3, "is_polar": true, "nearest_neighbours_Å": {"Y–Co": 2.68}, "neighbours": {"Y1": "4 Co at 2.80 to 3.07 Å and 10 Y at 3.38 to 3.79 Å", "Y2": "2 Co at 2.80 and 2.87 Å (100° apart) and 10 Y at 3.46 to 3.77 Å [2 more Co at 3.65 to 3.74 Å]", "Y3": "3 Co (1 at 2.68, 1 at 2.75 and 1 at 2.78 Å) and 10 Y at 3.46 to 3.85 Å", "Y4": "3 Co (1 at 2.79, 1 at 2.81 and 1 at 2.91 Å) and 11 Y at 3.50 to 3.88 Å", "Y5 and Y7": "3 Co at 2.79 to 3.14 Å and 11 Y at 3.48 to 3.89 Å [more Co from 3.80 Å]", "Y6": "3 Co (1 at 2.77 and 2 at 2.80 Å) and 11 Y at 3.50 to 3.89 Å", "Co1, Co2 and Co3": "7 Y at 2.68 to 3.14 Å"}, "shortest_distances_of_other_pairs_Å": {"Co–Co": 3.84}, "lowest_mixture_of_other_formulas": [{"formula": "YCo", "space_group": "R-3m", "share_of_atoms": 0.6, "formation_energy_eV_per_atom": -0.116, "structure_is_from": "the Materials Project"}, {"formula": "Y", "share_of_atoms": 0.4}], "energy_above_that_mixture_meV_per_atom": 72}, "notes_on_the_results": {"notes": ["The crystal's relaxation began in space group P6_3mc with 20 atoms in the primitive cell, and didn't keep that symmetry.", "Another structure of this formula, one built by analogy with a form of Y₇Rh₃, in space group P6_3mc, lies 4 meV per atom above the crystal, which counts as a tie, and has nearly the same volume.", "The magnetic order is undecided, since the lowest states are too close to rank with confidence. Only some starts reach its moments, and DFT often gives such a metal moments that the real one lacks, so this one's may not be real."]}, "run_times": {"relaxation_and_ground_state": ["The learned potential PET-OMat, first guess at the structure, which DFT may not use (20 atoms): 9 s on 4 vCPUs (AMD EPYC).", "r²SCAN single point, 3 runs (20 atoms): from 21 s (96 k-points, light settings) to 4.0 min (36 k-points, spin-polarised) on 4 vCPUs (Intel Xeon), summing to 7.2 min.", "r²SCAN single point, 29 runs: from 18 s (20 atoms, 200 k-points) to 4.1 min (40 atoms, 48 k-points, spin-polarised, light settings) on 16 vCPUs, summing to 36 min.", "r²SCAN relaxation, 6 runs: from 24 s (20 atoms, 96 k-points, 6 steps) to 4.5 min (40 atoms, 40 k-points, spin-polarised, 8 steps) on 16 vCPUs, summing to 12 min.", "r²SCAN single point with band energies (40 atoms, 100 k-points, bands at 100 k-points, spin-polarised): 6.8 min on 16 vCPUs (AMD EPYC).", "Together these used 15 vCPU-hours."]}}